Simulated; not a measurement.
{"formula": "AgBi3Te5", "space_group": "C2/m", "property": "band gap", "method": {"name": "HSE06, without phonons or spin–orbit coupling, but for the values that name the coupling", "program": "dft", "known_error": "In our tests on 56 compounds of Tl, Pb or Bi, HSE06 without spin–orbit coupling missed the measured gap by 0.5 eV on average, and was usually too wide."}, "notes": ["HSE06's band edges were sought on its k-mesh, at points where the ground state's bands lie at or near their edges, and where its own levels pointed to a narrower gap. So a place that symmetry doesn't fix is usually taken from those bands, and is only rough.", "The change that spin–orbit coupling makes to the gap is from HSE06 made self-consistent with it.", "In our tests on 16 gaps under 4 eV, HSE06 with the coupling was 0.2 eV narrower than measured on average, and it can be 1 eV narrower in an ionic crystal.", "Coordinates of k are in the reciprocal axes of the conventional cell.", "The remaining notes are on the crystal's structure and ground state.", "The ground state's band edges weren't searched for again with spin–orbit coupling, so its gap with that may be too wide. The ground state's two gaps alone don't show whether spin–orbit coupling has inverted the bands."], "caution": "Some of these results are doubtful; see the notes after them.", "values": {"band_gap_eV": 0.6, "gap_type": "indirect", "valence_top_at": "zone-boundary point k = (1, 0, 0)", "conduction_bottom_at": "zone-boundary point k = (1, 0, −0.5)", "least_direct_gap_eV": 0.66, "least_direct_gap_at": "near k = (0.93, 0, 0.21)", "band_gap_with_spin_orbit_eV": 0.0}, "structure": {"cell": {"a": 14.661, "b": 4.412, "c": 18.42, "beta": 94.15}, "sites": [["Ag", "2a", 0, 0, 0], ["Ag", "2d", 0, 0.5, 0.5], ["Bi", "4i", 0.0295, 0, 0.2862], ["Bi", "4i", 0.2424, 0, 0.6069], ["Bi", "4i", 0.2809, 0, 0.1058], ["Te", "4i", 0.0707, 0, 0.8623], ["Te", "4i", 0.1328, 0, 0.4476], ["Te", "4i", 0.3369, 0, 0.7592], ["Te", "4i", 0.357, 0, 0.9627], ["Te", "4i", 0.4084, 0, 0.3596]], "relaxed_in": "r²SCAN+rVV10", "starting_structure": "a guess, made by putting other elements into another crystal's structure, and relaxing or resizing it with learned potentials"}, "ground_state": {"method": "r²SCAN+rVV10", "program": "dft", "energy_above_hull_meV_per_atom": 25, "band_gap_eV": 0.4, "band_gap_with_spin_orbit_eV": 0.06, "magnetic_order": "none"}, "notes_on_the_results": {"notes": ["At their nearest, the two edges' k-points lie 0.17 Å⁻¹ apart.", "With the coupling, any gap is under 0.05 eV."]}, "run_times": {"this_property": ["HSE06 single point with band energies (18 atoms, 24 k-points, bands at 5 k-points): 82 s on 32 vCPUs (Intel Xeon).", "HSE06 single point with band energies (18 atoms, 15 k-points, bands at 7 k-points): 39 s on 16 vCPUs (AMD EPYC).", "HSE06 single point (18 atoms, 24 k-points): 47 s on 32 vCPUs (Intel Xeon).", "HSE06 single point (18 atoms, 15 k-points): 31 s on 16 vCPUs (Intel Xeon).", "HSE06+SOC single point with band energies, 2 runs (18 atoms, 24 k-points): 23 min (bands at 3 k-points) and 32 min (bands at 10 k-points) on 8 vCPUs (Intel Xeon).", "Together these used 8.9 vCPU-hours."]}}